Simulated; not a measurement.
{"formula": "Sr6N3ClF2", "space_group": "P-3m1", "property": "electric field gradients and quadrupole couplings", "method": {"name": "r²SCAN", "program": "dft", "known_error": "In our tests on 74 crystals, 83 quadrupole couplings of various elements lay typically 10% from the measured ones, and within 25% four times in five, though small ones can be far off."}, "notes": ["The gradients are for atoms at rest. Vzz is the tensor's principal value of largest size. A coupling is the size of eQVzz/h, for the isotope's tabulated quadrupole moment Q (Stone, IAEA, INDC(NDS)-0833, 2021). A site's number counts its element's sites in the structure's order.", "The remaining notes are on the crystal's structure and ground state.", "The gap in r²SCAN is typically 20 to 30% too narrow, by our tests."], "values": {"sites": {"Sr1": {"Vzz_1e21_V_per_m2": 5.58, "asymmetry": 0.0, "isotope": "87Sr", "quadrupole_coupling_size_MHz": 41.2, "highest_NQR_line_MHz": 6.86}, "Sr2": {"Vzz_1e21_V_per_m2": 5.64, "asymmetry": 0.0, "isotope": "87Sr", "quadrupole_coupling_size_MHz": 41.6, "highest_NQR_line_MHz": 6.93}, "Sr3": {"Vzz_1e21_V_per_m2": 2.12, "asymmetry": 0.0, "isotope": "87Sr", "quadrupole_coupling_size_MHz": 15.6, "highest_NQR_line_MHz": 2.61}, "N1": {"Vzz_1e21_V_per_m2": 1.24, "asymmetry": 0.0, "isotope": "14N", "quadrupole_coupling_size_MHz": 0.612, "highest_NQR_line_MHz": 0.459}, "N2": {"Vzz_1e21_V_per_m2": 1.24, "asymmetry": 0.0, "isotope": "14N", "quadrupole_coupling_size_MHz": 0.615, "highest_NQR_line_MHz": 0.461}, "Cl": {"Vzz_1e21_V_per_m2": 2.28, "asymmetry": 0.0, "Vzz_axis": "along c", "isotope": "35Cl", "quadrupole_coupling_size_MHz": 4.5, "highest_NQR_line_MHz": 2.25}, "F": {"Vzz_1e21_V_per_m2": -1.12, "asymmetry": 0.0}}}, "structure": {"cell": {"a": 3.812, "c": 19.246}, "sites": [["Sr", "2c", 0, 0, 0.2445], ["Sr", "2d", "1/3", "2/3", 0.0705], ["Sr", "2d", "1/3", "2/3", 0.6144], ["N", "1a", 0, 0, 0], ["N", "2d", "1/3", "2/3", 0.3152], ["Cl", "1b", 0, 0, 0.5], ["F", "2d", "1/3", "2/3", 0.8424]], "relaxed_in": "r²SCAN", "starting_structure": "a calculated one, made by putting other elements into a structure from the Materials Project or the Crystallography Open Database and relaxing it with the learned potential PET-OMat"}, "ground_state": {"method": "r²SCAN", "program": "dft", "energy_above_hull_meV_per_atom": 3, "magnetic_order": "none"}, "notes_on_the_results": {"notes": ["By Löwdin's projections, Cl's p orbital along the axis of Vzz holds 1.78 electrons, and the two across it 1.83 each on average. These counts move charge from anions to cations, so they compare only between sites with like neighbours, and to about 0.03 electron. In our tests an imbalance of under 0.2 electron followed the gradient poorly."]}, "run_times": {"this_property": ["r²SCAN single point with electric field gradients (12 atoms, 200 k-points): 15 s on 4 vCPUs (Intel Xeon).", "r²SCAN single point (12 atoms, 200 k-points): 14 s on 4 vCPUs (Intel Xeon).", "Together these used 1.9 vCPU-minutes."]}}